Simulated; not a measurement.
{"formula": "PtCu5Ga2", "space_group": "Pbam", "property": "Bader charges", "method": {"name": "r²SCAN, with Bader's analysis of the density", "program": "our DFT code", "known_error": "In our tests on over 100 crystals, our DFT code's and VASP's mean charges of an element differed by 0.01 e in the median, and by about 0.3 e at most, in perchlorates, where our DFT code's match a calculation with all the electrons."}, "notes": ["Sites are numbered by element in the order of the structure's list, and are given only where an element's atoms differ by 0.05 e or more.", "A Bader charge is not an oxidation state: in a salt it's usually smaller, and in an alloy it also counts how the atoms share the space.", "Our own script averages the atoms' charges, and gives any maximum of the density on a bond between two like atoms of a non-metal or metalloid to those atoms.", "Electrons between the atoms, as in an electride, count as an atom's unless the density has a maximum there.", "The values leave out spin–orbit coupling."], "structure": {"cell": {"a": 5.234, "b": 10.536, "c": 3.679}, "sites": [["Pt", "2a", 0, 0, 0], ["Cu", "2c", 0, 0.5, 0], ["Cu", "4g", 0.0085, 0.2549, 0], ["Cu", "4h", 0.2374, 0.6326, 0.5], ["Ga", "4h", 0.2443, 0.8758, 0.5]], "relaxed_in": "r²SCAN", "starting_structure": "a calculated one from the Alexandria database"}, "values": {"mean_charges_e": {"Pt": -0.95, "Cu": 0.02, "Ga": 0.43}, "charges_of_unlike_sites_e": {"Cu1": 0.05, "Cu2": 0.0, "Cu3": 0.03}, "mean_basin_volumes_Å3": {"Pt": 18.6, "Cu": 11.7, "Ga": 12.2}}, "ground_state": {"method": "r²SCAN", "program": "our DFT code", "energy_above_hull_meV_per_atom": 24, "magnetic_order": "none"}, "run_times": {"this_property": ["Our DFT code, r²SCAN single point with Bader charges (16 atoms, 420 k-points): 39 s on 16 vCPUs (Intel Xeon)."]}}